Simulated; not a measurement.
{"formula": "U4O4Te3", "space_group": "I4/mmm", "property": "a calculation that gave no result", "of": {"calculation": "relaxation and ground state"}, "method": {"name": "r²SCAN", "program": "dft"}, "structure": {"left_out_as_possibly_compressed": true, "relaxed_in": null, "starting_structure": "a calculated one from the Materials Project"}, "notes_on_the_results": {"notes": ["The electrons settled in another state when the bands were calculated."]}, "run_times": {"relaxation_and_ground_state": ["r²SCAN single point, 13 runs (11 atoms): from 31 s (200 k-points, light settings) to 5.8 min (81 k-points, spin-polarised, light settings) on 4 vCPUs (AMD EPYC), summing to 31 min.", "r²SCAN single point, 9 runs (22 atoms, spin-polarised): from 53 s (100 k-points, light settings) to 42 min (196 k-points) on 16 vCPUs, summing to 70 min.", "r²SCAN relaxation, 6 runs (spin-polarised): from 3.1 min (11 atoms, 243 k-points, 13 steps) to 69 min (22 atoms, 98 k-points, 16 steps) on 16 vCPUs (AMD EPYC), summing to 99 min.", "r²SCAN relaxation (22 atoms, 196 k-points, spin-polarised, 9 steps): 19 min on 32 vCPUs (AMD EPYC).", "r²SCAN single point with band energies, 5 runs (11 atoms, 400 k-points, bands at 106 k-points, spin-polarised): 39 s to 3.4 min each on 16 vCPUs (AMD EPYC), summing to 7.7 min.", "Together these used 59 vCPU-hours."]}}